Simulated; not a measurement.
{"formula": "Mn2(CO3)3", "space_group": "P1", "property": "electric field gradients and quadrupole couplings", "method": {"name": "r²SCAN+U (U = 1.7 eV on Mn)", "program": "dft", "known_error": "In our tests on 74 crystals, none a known magnet or with a U, 83 quadrupole couplings lay typically 10% from the measured ones, but small ones can be far off, and in four salts with nearly degenerate d orbitals Fe's Mössbauer splittings were mostly 1.6 to 3 times too large."}, "notes": ["The gradients are for atoms at rest. Vzz is the tensor's principal value of largest size. A coupling is the size of eQVzz/h, for the isotope's tabulated quadrupole moment Q (Stone, IAEA, INDC(NDS)-0833, 2021). A site's number counts its element's sites in the structure's order.", "The gradients are those of the magnetic state, whose order, uneven filling of the orbitals or slight distortion can give a site a gradient or an asymmetry that the structure's symmetry forbids. Where it makes a site's atoms differ, the largest is given. An NQR line leaves out the hyperfine field of that order, which would split it.", "The remaining notes are on the crystal's structure and ground state.", "In our tests on oxides, the gap in r²SCAN with a U missed measured ones by 0.5 eV on average, and was about as often too wide as too narrow.", "r²SCAN+U can choose the wrong magnetic order, or give one to a crystal that really has none.", "With a U, an order of the d orbitals can distort a crystal far more than it really does."], "caution": "Some of these results are doubtful; see the notes after them.", "structure": {"cell": {"a": 7.534, "b": 7.553, "c": 7.564, "alpha": 107.56, "beta": 105.67, "gamma": 106.67}, "sites": [["Mn", "1a", 0, 0, 0], ["Mn", "1a", 0.0684, 0.396, 0.5444], ["Mn", "1a", 0.5449, 0.3415, 0.163], ["Mn", "1a", 0.6816, 0.8798, 0.4801], ["C", "1a", 0.1334, 0.2578, 0.7953], ["C", "1a", 0.298, 0.4582, 0.3884], ["C", "1a", 0.3885, 0.9768, 0.2215], ["C", "1a", 0.6379, 0.076, 0.8639], ["C", "1a", 0.7498, 0.7156, 0.1154], ["C", "1a", 0.8982, 0.6379, 0.5894], ["O", "1a", 0.0173, 0.6058, 0.7199], ["O", "1a", 0.1676, 0.1951, 0.9367], ["O", "1a", 0.1759, 0.2732, 0.3383], ["O", "1a", 0.209, 0.9147, 0.1002], ["O", "1a", 0.2595, 0.5928, 0.5041], ["O", "1a", 0.2725, 0.3939, 0.7926], ["O", "1a", 0.4396, 0.8521, 0.2831], ["O", "1a", 0.446, 0.5093, 0.3385], ["O", "1a", 0.5116, 0.1347, 0.9195], ["O", "1a", 0.5232, 0.158, 0.2868], ["O", "1a", 0.579, 0.969, 0.6769], ["O", "1a", 0.6395, 0.5311, 0.058], ["O", "1a", 0.8028, 0.8563, 0.2901], ["O", "1a", 0.8116, 0.7626, 0.9878], ["O", "1a", 0.813, 0.1263, 0.9959], ["O", "1a", 0.8307, 0.5146, 0.4055], ["O", "1a", 0.858, 0.7957, 0.6506], ["O", "1a", 0.9553, 0.1873, 0.6486]], "relaxed_in": "r²SCAN+U (U = 1.7 eV on Mn)", "starting_structure": "a calculated one from the Materials Project"}, "values": {"sites": {"Mn1": {"Vzz_1e21_V_per_m2": 2.65, "asymmetry": 0.09, "Vzz_axis": "at 89° to its shortest bond (to O)", "isotope": "55Mn", "quadrupole_coupling_size_MHz": 21.2, "highest_NQR_line_MHz": 6.34}, "Mn2": {"Vzz_1e21_V_per_m2": -4.41, "asymmetry": 0.93, "Vzz_axis": "towards a neighbouring O", "isotope": "55Mn", "quadrupole_coupling_size_MHz": 35.2, "highest_NQR_line_MHz": 9.42}, "Mn3": {"Vzz_1e21_V_per_m2": -1.48, "asymmetry": 0.34, "Vzz_axis": "at 84° to its shortest bond (to O)", "isotope": "55Mn", "quadrupole_coupling_size_MHz": 11.8, "highest_NQR_line_MHz": 3.46}, "Mn4": {"Vzz_1e21_V_per_m2": 2.93, "asymmetry": 0.21, "Vzz_axis": "at 77° to its shortest bond (to O)", "isotope": "55Mn", "quadrupole_coupling_size_MHz": 23.4, "highest_NQR_line_MHz": 6.96}, "C1": {"Vzz_1e21_V_per_m2": 2.47, "asymmetry": 0.7}, "C2": {"Vzz_1e21_V_per_m2": 2.62, "asymmetry": 0.18}, "C3": {"Vzz_1e21_V_per_m2": 2.5, "asymmetry": 0.25}, "C4": {"Vzz_1e21_V_per_m2": 2.53, "asymmetry": 0.2}, "C5": {"Vzz_1e21_V_per_m2": 2.45, "asymmetry": 0.24}, "C6": {"Vzz_1e21_V_per_m2": 2.61, "asymmetry": 0.34}, "O1": {"Vzz_1e21_V_per_m2": 10.2, "asymmetry": 0.34, "isotope": "17O", "quadrupole_coupling_size_MHz": 6.33, "highest_NQR_line_MHz": 1.86}, "O2": {"Vzz_1e21_V_per_m2": 12.9, "asymmetry": 0.06, "isotope": "17O", "quadrupole_coupling_size_MHz": 8.0, "highest_NQR_line_MHz": 2.4}, "O3": {"Vzz_1e21_V_per_m2": 10.5, "asymmetry": 0.51, "isotope": "17O", "quadrupole_coupling_size_MHz": 6.53, "highest_NQR_line_MHz": 1.87}, "O4": {"Vzz_1e21_V_per_m2": 13.4, "asymmetry": 0.64, "isotope": "17O", "quadrupole_coupling_size_MHz": 8.32, "highest_NQR_line_MHz": 2.34}, "O5": {"Vzz_1e21_V_per_m2": 8.91, "asymmetry": 0.45, "isotope": "17O", "quadrupole_coupling_size_MHz": 5.51, "highest_NQR_line_MHz": 1.59}, "O6": {"Vzz_1e21_V_per_m2": 9.58, "asymmetry": 0.89, "isotope": "17O", "quadrupole_coupling_size_MHz": 5.93, "highest_NQR_line_MHz": 1.6}, "O7": {"Vzz_1e21_V_per_m2": 12.3, "asymmetry": 0.27, "isotope": "17O", "quadrupole_coupling_size_MHz": 7.63, "highest_NQR_line_MHz": 2.26}, "O8": {"Vzz_1e21_V_per_m2": 12.0, "asymmetry": 0.3, "isotope": "17O", "quadrupole_coupling_size_MHz": 7.45, "highest_NQR_line_MHz": 2.2}, "O9": {"Vzz_1e21_V_per_m2": 12.3, "asymmetry": 0.41, "isotope": "17O", "quadrupole_coupling_size_MHz": 7.63, "highest_NQR_line_MHz": 2.22}, "O10": {"Vzz_1e21_V_per_m2": 12.3, "asymmetry": 0.42, "isotope": "17O", "quadrupole_coupling_size_MHz": 7.61, "highest_NQR_line_MHz": 2.21}, "O11": {"Vzz_1e21_V_per_m2": 13.2, "asymmetry": 0.52, "isotope": "17O", "quadrupole_coupling_size_MHz": 8.18, "highest_NQR_line_MHz": 2.34}, "O12": {"Vzz_1e21_V_per_m2": 13.2, "asymmetry": 0.51, "isotope": "17O", "quadrupole_coupling_size_MHz": 8.15, "highest_NQR_line_MHz": 2.33}, "O13": {"Vzz_1e21_V_per_m2": 12.5, "asymmetry": 0.39, "isotope": "17O", "quadrupole_coupling_size_MHz": 7.75, "highest_NQR_line_MHz": 2.26}, "O14": {"Vzz_1e21_V_per_m2": 12.4, "asymmetry": 0.31, "isotope": "17O", "quadrupole_coupling_size_MHz": 7.65, "highest_NQR_line_MHz": 2.25}, "O15": {"Vzz_1e21_V_per_m2": 12.5, "asymmetry": 0.42, "isotope": "17O", "quadrupole_coupling_size_MHz": 7.74, "highest_NQR_line_MHz": 2.25}, "O16": {"Vzz_1e21_V_per_m2": 12.2, "asymmetry": 0.64, "isotope": "17O", "quadrupole_coupling_size_MHz": 7.56, "highest_NQR_line_MHz": 2.12}, "O17": {"Vzz_1e21_V_per_m2": 12.4, "asymmetry": 0.06, "isotope": "17O", "quadrupole_coupling_size_MHz": 7.65, "highest_NQR_line_MHz": 2.29}, "O18": {"Vzz_1e21_V_per_m2": 11.7, "asymmetry": 0.32, "isotope": "17O", "quadrupole_coupling_size_MHz": 7.22, "highest_NQR_line_MHz": 2.12}}}, "ground_state": {"method": "r²SCAN+U", "program": "dft", "energy_above_hull_meV_per_atom": 70, "magnetic_order": "ferrimagnetic", "kind_of_order_is_decided_in_this_method": false}, "notes_on_the_results": {"notes": ["By Löwdin's projections, Mn1's d orbitals hold 4.96 electrons, and dxy + dx²−y² − (dxz + dyz)/2 − dz² is −0.31, with z along the axis of Vzz; Mn2's d orbitals hold 5.01 electrons, and dxy + dx²−y² − (dxz + dyz)/2 − dz² is −0.31, with z along the axis of Vzz; Mn4's d orbitals hold 4.96 electrons, and dxy + dx²−y² − (dxz + dyz)/2 − dz² is −0.30, with z along the axis of Vzz. These counts move charge from anions to cations, so they compare only between sites with like neighbours, and to about 0.03 electron. A positive imbalance makes Vzz more positive, but uneven p orbitals, which aren't counted, often outweigh it.", "Where the asymmetry is near 1, Vzz's sign and axis say little.", "The remaining notes are on the crystal's structure and ground state.", "The crystal's relaxation began in space group R3 with 28 atoms in the primitive cell, and didn't keep that symmetry.", "The electrons with a U may settle in several states, and this is the lowest that a search found in this cell."]}, "run_times": {"this_property": ["r²SCAN+U single point with electric field gradients (28 atoms, 128 k-points, spin-polarised): 2.3 min on 16 vCPUs (Intel Xeon).", "r²SCAN+U single point (28 atoms, 128 k-points, spin-polarised): 5.2 min on 16 vCPUs (Intel Xeon).", "Together these used 2.0 vCPU-hours."]}}